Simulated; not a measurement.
{"formula": "CsSnF3", "space_group": "Pnma", "property": "Bader charges", "method": {"name": "r²SCAN, with Bader's analysis of the density", "program": "our DFT code", "known_error": "In our tests on over 100 crystals, our DFT code's and VASP's mean charges of an element differed by 0.01 e in the median, and by about 0.3 e at most, in perchlorates, where our DFT code's match a calculation with all the electrons."}, "notes": ["A Bader charge is not an oxidation state: in a salt it's usually smaller, and in an alloy it also counts how the atoms share the space.", "Our own script averages the atoms' charges, and gives any maximum of the density on a bond between two like atoms of a non-metal or metalloid to those atoms.", "The values leave out spin–orbit coupling.", "The remaining notes are on the crystal's structure and ground state.", "The gap of a halide in r²SCAN is typically 25 to 35% too narrow, by our tests."], "values": {"mean_charges_e": {"Cs": 0.92, "Sn": 1.54, "F": -0.82}, "mean_basin_volumes_Å3": {"Cs": 35.8, "Sn": 25.4, "F": 16.6}}, "structure": {"cell": {"a": 6.824, "b": 4.467, "c": 14.676}, "sites": [["Cs", "4c", 0.0408, 0.25, 0.1453], ["Sn", "4c", 0.451, 0.25, 0.8873], ["F", "4c", 0.0965, 0.25, 0.3663], ["F", "4c", 0.1879, 0.25, 0.9522], ["F", "4c", 0.2936, 0.25, 0.7688]], "relaxed_in": "r²SCAN", "starting_structure": "a measured one from the Crystallography Open Database"}, "ground_state": {"method": "r²SCAN", "program": "our DFT code", "energy_above_hull_meV_per_atom": 10, "magnetic_order": "none"}, "notes_on_the_results": {"notes": ["The remaining notes are on the crystal's structure and ground state.", "The crystal's relaxation began in space group P2_1/c with 20 atoms in the primitive cell, and ended within 0.03 Å of the higher symmetry of space group Pnma."]}, "run_times": {"this_property": ["Our DFT code, r²SCAN single point with Bader charges (20 atoms, 84 k-points): 15 s on 16 vCPUs (AMD EPYC)."]}}